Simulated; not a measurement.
{"formula": "Y3IrO", "space_group": "Cmcm", "property": "plasma frequency and Fermi velocity", "method": {"name": "r²SCAN", "program": "The DFT code and BoltzTraP2 26.3.1", "known_error": "In our tests on 28 metals, its plasma frequencies missed the measured ones by 13% in the median and were mostly too high, most of all in the magnets Fe and FeSn, at 1.7 and 2.6 times the measured."}, "notes": ["BoltzTraP2 interpolated the bands from 460 irreducible k-points. The sums over the Fermi surface are at 300 K, without spin–orbit coupling. The plasma frequency is Drude's, unscreened. All electrons are taken to have one mean free path λ, which isn't calculated. Correlations that make electrons heavier are left out."], "structure": {"cell": {"a": 3.721, "b": 12.141, "c": 8.998}, "sites": [["Y", "4c", 0, 0.0631, 0.25], ["Y", "8f", 0, 0.3634, 0.0646], ["Ir", "4c", 0, 0.7417, 0.25], ["O", "4a", 0, 0, 0]], "relaxed_in": "r²SCAN", "starting_structure": "a calculated one from the Alexandria database"}, "values": {"plasma_frequency_eV": 2.31, "rms_fermi_velocity_1e5_m_per_s": 2.67, "resistivity_times_mean_free_path_1e-16_ohm_m2": 27.6, "lowest_plasma_frequency_eV": 1.32, "highest_plasma_frequency_eV": 2.75, "resistivity_times_mean_free_path_along_best_axis_1e-16_ohm_m2": 20.9, "resistivity_times_mean_free_path_along_worst_axis_1e-16_ohm_m2": 72.4}, "ground_state": {"method": "r²SCAN", "program": "dft", "energy_above_hull_meV_per_atom": 82, "magnetic_order": "none"}, "notes_on_the_results": {"notes": ["The plasma frequency is 2.75 eV along c, 2.59 along a and 1.32 along b, with a root mean square of 2.31. On their own k-mesh, these sums have 0.59 states per eV and atom at the Fermi level.", "The resistivity times λ is 20.9 × 10⁻¹⁶ Ω m² along c, 21.3 along a and 72.4 along b, with a harmonic mean of 27.6."]}, "run_times": {"this_property": ["r²SCAN single point with band energies, 5 runs (10 atoms, 288 k-points): from 9 s (bands at 88 k-points) to 18 s (bands at 460 k-points) on 16 vCPUs (AMD EPYC), summing to 69 s.", "BoltzTraP2, band interpolation and Boltzmann transport, 3 runs (10 atoms, 7 bands): from 3 s (88 irreducible k-points) to 4 s (460 irreducible k-points) on 4 vCPUs (Intel Xeon), summing to 10 s.", "Together these used 19 vCPU-minutes."]}}